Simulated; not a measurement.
{"formula": "Ba2Mg17", "space_group": "R-3m", "property": "phonon-limited electrical resistivity", "method": {"name": "Harmonic phonons and their coupling to the electrons by linear response in r²SCAN, without spin–orbit coupling, and then the Boltzmann equation, whose result our own script scales to the converged plasma energy", "program": "dft", "known_error": "In our tests it gave 0.35 to 1.6 times the measured resistivities of 37 compounds, and typically 0.85 times."}, "notes": ["The mesh of phonons stands for a supercell 13 Å wide. The electrons' smearing of 0.4 eV, with which the phonons were calculated, can hide a weak charge-density wave. For the sums over the Fermi surface, the phonons and their coupling were interpolated onto a much denser mesh.", "The resistivity that is given without an axis is the inverse of the conductivity's mean over directions, the mean free path is a mean too, and the plasma energy a root mean square.", "In our tests on 20 superconductors, λ in r²SCAN was typically 1.5 times the value inferred from experiment."], "caution": "Some of these results are doubtful; see the notes after them.", "structure": {"cell": {"a": 10.623, "c": 15.527}, "sites": [["Ba", "6c", 0, 0, 0.3388], ["Mg", "6c", 0, 0, 0.0976], ["Mg", "9d", 0.5, 0, 0.5], ["Mg", "18f", 0.2916, 0, 0], ["Mg", "18h", 0.1661, 0.8339, 0.1798]], "relaxed_in": "r²SCAN", "starting_structure": "a calculated one from the Materials Project"}, "values": {"resistivity_300K_microohm_cm": 33, "resistivity_by_axis_300K_microohm_cm": {"a": 36, "c": 28}, "resistivity_rise_300K_percent_per_K": 0.37, "resistivity_77K_microohm_cm": 4.9, "resistivity_of_8nm_wire_along_best_of_three_axes_300K_microohm_cm": 50, "current_weighted_mean_free_path_300K_nm": 7.1, "drude_lifetime_300K_fs": 13, "electronic_thermal_conductivity_by_wiedemann_franz_300K_W_per_m_K": 22, "plasma_energy_eV": 3.3, "plasma_energy_by_axis_eV": {"a": 3.2, "c": 3.6}, "root_mean_square_fermi_speed_1e6_m_per_s": 0.44, "states_of_both_spins_at_fermi_level_per_eV_per_atom": 0.59, "electron_phonon_coupling_lambda": 0.36, "transport_electron_phonon_coupling": 0.35, "phonon_energy_below_which_half_of_the_transport_coupling_lies_meV": 19, "phonon_energy_below_which_half_of_the_resistivity_at_77K_lies_meV": 15}, "ground_state": {"method": "r²SCAN", "program": "dft", "energy_above_hull_meV_per_atom": 0, "magnetic_order": "none"}, "notes_on_the_results": {"notes": ["The density of states is averaged over much less than 0.1 eV, and a mean over that range differs from it.", "In μΩ cm, the resistivity is 1207 times the transport coupling, λ_tr, over the square of the plasma energy in eV, times 0.95 for how fully 300 K excites the phonons, and times 0.90 for the rest: the current favours the states that scatter least, and the bands change within kT of the Fermi level. The rise with temperature and the value at 77 K are by Ziman's formula, which at 77 K lay 10 to 80% above the full Boltzmann equation in our tests.", "The wire is a square one along c, the best of three directions at right angles, whose walls scatter every electron diffusely. Wires in other directions may differ: in our two tests on cubic metals, they gave up to 7% more in NiAl, and about twice as much in ReO₃.", "The mean free path isn't scaled to the converged plasma energy, and its convergence with the mesh for the Fermi surface wasn't checked. With an eighth of the points on the mesh for the Fermi surface, the resistivity comes out within 1%, and the wire's differs by under 1%. The density of states on the mesh for the Fermi surface is 5% above the converged one, so λ is probably about as much too high. The figure that is given for the states at the Fermi level is the converged one, and not the mesh's. The phonons' own mesh wasn't refined. At q = (0, 0, 1.5) and q = (0.5, 0, 0.5) in the reciprocal axes of the cell that is given, where a distortion would double the primitive cell, the phonons are merely interpolated, so an instability there could be missed."]}, "run_times": {"this_property": ["r²SCAN single point (19 atoms, 3×3×3 k-mesh): 12 s on 4 vCPUs (Intel Xeon).", "r²SCAN single point (19 atoms, 6×6×6 k-mesh): 14 s on 16 vCPUs (Intel Xeon).", "r²SCAN relaxation (19 atoms, 108 k-points, 2 steps): 14 s on 16 vCPUs (Intel Xeon).", "r²SCAN DFPT electron–phonon coupling with its ground state, Boltzmann resistivity and Eliashberg equations (19 atoms, 32 k-points, 4-point q-mesh, 864-point fine k- and q-mesh): 77 min on 60 vCPUs (Intel Xeon).", "Together these used 77 vCPU-hours."]}}